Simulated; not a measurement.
{"formula": "MnSi", "space_group": "P2_13", "property": "relaxed structure and ground state", "method": {"name": "RPBE", "program": "dft", "in_general": "The crystal is relaxed with density functional theory in a plane-wave PAW code, using RPBE, a GGA functional, with spin. DFT starts from a learned potential's guess (PET-MAD or PET-OMat) where that lies near the starting structure, and from the starting structure too where the guess goes far. A few collinear magnetic orders are tried wherever a moment survives, and the relaxation keeps the starting symmetry unless such an order lowers it. All this is at 0 K, for perfectly ordered crystals, without zero-point energy, spin–orbit coupling, a Hubbard U or long-range dispersion forces."}, "values": {"volume_Å3_per_atom": 11.74, "density_g_per_cm3": 5.87, "formation_energy_eV_per_atom": -0.424, "band_gap_eV": 0.0, "magnetic_order": "ferromagnetic", "net_spin_moment_μB_per_formula_unit": 1.0, "largest_atomic_spin_moment_μB": 1.02}, "structure": {"cell": {"a": 4.546}, "sites": [["Mn", "4a", 0.1138, 0.1138, 0.1138], ["Si", "4a", 0.4048, 0.4048, 0.4048]], "relaxed_in": "RPBE", "starting_structure": "a measured one from the Crystallography Open Database", "before_relaxation": {"space_group": "P2_13", "cell": {"a": 4.556}, "sites": [["Mn", "4a", 0.1119, 0.1119, 0.1119], ["Si", "4a", 0.4038, 0.4038, 0.4038]]}}, "measured": ["Measured at an unlisted temperature: a = 4.556 Å (Jørgensen and Rasmussen, Powder Diffraction, 1991; COD 9013972). The relaxed volume is 0.7% smaller. In the measured cell, the relaxed fractional coordinates put every atom within 0.02 Å of its measured place."], "notes_on_the_results": {"notes": ["Relaxed MnSi: space group P2_13, 8 atoms in the primitive cell, 11.74 Å³ per atom, 5.87 g/cm³", "Neighbours: Mn has 7 Si (1 at 2.29, 3 at 2.39 and 3 at 2.54 Å) and 6 Mn at 2.79 Å. Si has 7 Mn (1 at 2.29, 3 at 2.39 and 3 at 2.54 Å). The shortest Si–Si distance is 2.81 Å.", "Formation energy: −0.424 eV per atom, from α-Mn (space group I-43m, taken as ferrimagnetic, unlike the real metal) and Si (space group Fd-3m).", "Magnetism: ferromagnetic, with a net moment of 1.00 μB per formula unit (μ₀M = 0.495 T). The moments within atomic spheres, whose radii are about 0.4 of each atom's shortest bond and so grow with it, are Mn 1.02, Si −0.04 μB.", "This is the lowest state found from 14 collinear starts. On the structure relaxed from parallel spins, rougher runs with fewer k-points give the states these energies in meV per Mn, by the share of Mn–Mn pairs that are opposed: parallel, 0; 1/3 at 2.79 Å, 2/3 at 4.14 Å and 2/3 at 4.36 Å, +31; 1/3 at 2.79 Å, 1/3 at 4.14 Å and 2/3 at 4.36 Å, +35; 1/3 at 2.79 Å, 2/3 at 4.14 Å and 1/3 at 4.36 Å, +36. With each relaxed and with the full k-points, the best other state lies 29 meV per Mn higher. The list leaves out further states, from +42 up.", "Band gap (RPBE): none, so it is a metal. The density of states at the Fermi level, averaged over about 0.1 eV, is 0.48 per eV per atom. Its spin polarisation is 89%, in favour of the minority spin. It is a half-metal: the majority spin has a gap of 0.28 eV, with the Fermi level 0.08 eV above the gap's lower edge. But the average reaches an edge of that gap, so the polarisation isn't a half-metal's 100% in the other spin, and the crystal may only be near one."]}, "run_times": {"this_calculation": ["RPBE single point, 9 runs: from 3 s (8 atoms, 432 k-points, light settings) to 55 s (8 atoms, 432 k-points, spin-polarised, light settings) on 4 vCPUs, summing to 3.5 min.", "RPBE single point, 13 runs (16 atoms, spin-polarised): from 10 s to 53 s (both of those: 216 k-points, light settings) on 16 vCPUs (AMD EPYC), summing to 6.0 min.", "RPBE relaxation, 2 runs (8 atoms, 432 k-points, spin-polarised): 26 s (5 steps) and 53 s (7 steps) on 4 vCPUs (AMD EPYC).", "RPBE relaxation, 3 runs (16 atoms, spin-polarised): from 34 s (6×6×6 k-mesh, 6 steps) to 53 s (200 k-points, 5 steps) on 16 vCPUs (AMD EPYC), summing to 2.1 min.", "RPBE single point with band energies, 2 runs (8 atoms, 1,024 k-points, spin-polarised): 24 s (bands at 52 k-points) and 38 s (bands at 121 k-points) on 4 vCPUs (AMD EPYC).", "Together these used 2.5 vCPU-hours."]}}